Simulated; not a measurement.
{"formula": "HgZnS2", "space_group": "Pna2_1", "property": "electric field gradients and quadrupole couplings", "method": {"name": "r²SCAN", "program": "dft", "known_error": "These runs use's own PAW data, which differ from the ground state's."}, "notes": ["The gradients are for atoms at rest. Vzz is the tensor's principal value of largest size. A coupling is the size of eQVzz/h, for the isotope's tabulated quadrupole moment Q (Stone, IAEA, INDC(NDS)-0833, 2021). A site's number counts its element's sites in the structure's order.", "Spin–orbit coupling is left out, which can move the gradients at and beside Hg. In our tests it moved some heavy elements' by next to nothing, and Bi's in Bi₂Se₃ by over half.", "We haven't compared a gradient at Hg with measurement, so the known error doesn't cover it."], "caution": "Some of these results are doubtful; see the notes after them.", "structure": {"cell": {"a": 6.876, "b": 8.001, "c": 6.549}, "sites": [["Hg", "4a", 0.0878, 0.1244, 0], ["Zn", "4a", 0.0781, 0.6258, 0.0032], ["S", "4a", 0.0664, 0.6099, 0.6467], ["S", "4a", 0.0975, 0.1397, 0.6096]], "relaxed_in": "r²SCAN", "starting_structure": "a calculated one from the Alexandria database"}, "values": {"sites": {"Hg": {"Vzz_1e21_V_per_m2": 2.53, "asymmetry": 0.8, "Vzz_axis": "at 54° to its shortest bond (to S)", "isotope": "201Hg", "quadrupole_coupling_size_MHz": 23.7, "highest_NQR_line_MHz": 13.1}, "Zn": {"Vzz_1e21_V_per_m2": 0.45, "asymmetry": 0.29, "isotope": "67Zn", "quadrupole_coupling_size_MHz": 1.33, "highest_NQR_line_MHz": 0.392}, "S1": {"Vzz_1e21_V_per_m2": -1.91, "asymmetry": 0.36, "isotope": "33S", "quadrupole_coupling_size_MHz": 3.21, "highest_NQR_line_MHz": 1.64}, "S2": {"Vzz_1e21_V_per_m2": -2.2, "asymmetry": 0.76, "isotope": "33S", "quadrupole_coupling_size_MHz": 3.69, "highest_NQR_line_MHz": 2.02}}}, "ground_state": {"method": "r²SCAN", "program": "dft", "energy_above_hull_meV_per_atom": 22, "magnetic_order": "none"}, "notes_on_the_results": {"notes": ["Where the asymmetry is near 1, Vzz's sign and axis say little.", "The remaining notes are on the crystal's structure and ground state.", "Without spin–orbit coupling, a narrow gap in r²SCAN of a compound of Sb, Te, Hg or Tl can be too wide as well as too narrow."]}, "run_times": {"this_property": ["r²SCAN single point with electric field gradients (16 atoms, 120 k-points): 32 s on 4 vCPUs (Intel Xeon)."]}}